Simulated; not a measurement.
{"formula": "SrRh2Zn3", "space_group": "Cmcm", "property": "relaxed structure and formation energy", "method": {"name": "r²SCAN", "program": "dft", "known_error": "On alloys and other crystals with few anions or none in our tests, it missed measured formation enthalpies by 0.05 eV per atom and volumes by 1.5% on average. Its competing phases and elements may have used any of our builds. Put on one zero, their energies agreed within 0.13 meV per atom in nine of ten, but about one magnetic run in fifty ended in another state."}, "notes": ["A learned potential took the relaxation's first steps, and DFT finished it. No distortion of lower symmetry was looked for, except any that an order of spins or orbitals brings, so the crystal may be unstable against one.", "The hull is built from a list of measured and predicted phases of these elements, in the same method. Most of those were relaxed by a learned potential and then loosely by DFT, which in a few left the potential's cell as it was.", "In our tests the cohesive energies of 22 transition metals missed by 0.4 eV per atom on average, and a compound carries its elements' errors in proportion.", "The states at the Fermi level are averaged over about 0.1 eV.", "A label such as Zn1 counts that element's sites, in the structure's order.", "The formation energy is relative to fcc Sr (ferromagnetic in r²SCAN, unlike the real metal; the moments lower that metal by about 8 meV per Sr atom), fcc Rh and hcp Zn."], "caution": "Some of these results are doubtful; see the notes after them.", "values": {"formation_energy_eV_per_atom": -0.454, "energy_above_hull_meV_per_atom": 0, "cohesive_energy_eV_per_atom": 3.3, "band_gap_eV": 0.0, "states_at_fermi_level_per_eV_per_atom": 0.36, "unenhanced_sommerfeld_coefficient_mJ_per_K2_per_mol_of_atoms": 0.84, "density_g_per_cm3": 7.33, "volume_Å3_per_atom": 18.48, "magnetic_order": "none", "dimensions_of_bonding": 3, "is_polar": false, "nearest_neighbours_Å": {"Rh–Zn": 2.5, "Sr–Zn": 3.09}, "neighbours": {"Sr": "11 Zn (3 at 3.09 and 8 at 3.50 to 3.67 Å), 8 Rh (4 at 3.42 and 4 at 3.66 Å) and 2 Sr at 3.83 Å", "Rh": "6 Zn (2 at 2.50, 2 at 2.53 and 2 at 2.57 Å), 2 Rh at 2.88 Å and 2 Sr at 3.42 Å", "Zn1": "4 Rh at 2.53 Å, 4 Zn (2 at 2.57 and 2 at 3.00 Å) and 3 Sr (1 at 3.09 and 2 at 3.67 Å)", "Zn2": "4 Rh (2 at 2.50 and 2 at 2.57 Å), 3 Zn (1 at 2.57 and 2 at 3.09 Å) and 4 Sr (1 at 3.09, 2 at 3.50 and 1 at 3.62 Å)"}, "lowest_mixture_of_other_formulas": [{"formula": "Rh3Zn4", "space_group": "R-3", "share_of_atoms": 0.389, "formation_energy_eV_per_atom": -0.451, "structure_is_from": "Alexandria"}, {"formula": "Sr2Rh2Zn3", "space_group": "C2/m", "share_of_atoms": 0.389, "formation_energy_eV_per_atom": -0.418, "structure_is_from": "Alexandria"}, {"formula": "SrRhZn2", "space_group": "Pnma", "share_of_atoms": 0.222, "formation_energy_eV_per_atom": -0.416, "structure_is_from": "Alexandria"}], "energy_above_that_mixture_meV_per_atom": -24}, "structure": {"cell": {"a": 9.743, "b": 7.893, "c": 5.768}, "sites": [["Sr", "4c", 0, 0.1601, 0.25], ["Rh", "8e", 0.2912, 0, 0], ["Zn", "4c", 0, 0.5517, 0.25], ["Zn", "8g", 0.196, 0.7698, 0.25]], "relaxed_in": "r²SCAN", "before_relaxation": {"source": "a calculated one from the Alexandria database", "space_group": "Cmcm", "cell": {"a": 9.767, "b": 8.036, "c": 5.829}, "sites": [["Sr", "4c", 0, 0.1584, 0.25], ["Rh", "8e", 0.2879, 0, 0], ["Zn", "4c", 0, 0.546, 0.25], ["Zn", "8g", 0.1943, 0.7692, 0.25]]}}, "notes_on_the_results": {"notes": ["Learned potentials relaxed some other structures of this formula and put them higher, and DFT didn't calculate them, so one may still be lower. The nearest is in space group P6/mmm, and is estimated to lie about 15 meV per atom higher.", "The relaxed crystal is itself among the listed phases, one from Alexandria.", "No lower state came from starting with parallel spins."]}, "run_times": {"relaxation_and_ground_state": ["The learned potential PET-MAD, first guess at the structure, which DFT may not use (12 atoms): 10 s on 4 vCPUs (Intel Xeon).", "r²SCAN single point, 4 runs (12 atoms): from 10 s (150 k-points, light settings) to 19 s (150 k-points, spin-polarised, light settings) on 4 vCPUs (AMD EPYC), summing to 58 s.", "r²SCAN single point (12 atoms, 420 k-points): 19 s on 16 vCPUs (Intel Xeon).", "r²SCAN relaxation, 2 runs (12 atoms): 13 s (180 k-points, 5 steps) and 20 s (420 k-points, 4 steps) on 16 vCPUs (AMD EPYC).", "r²SCAN single point with band energies (12 atoms, 200 k-points, bands at 197 k-points): 14 s on 16 vCPUs (AMD EPYC).", "Together these used 22 vCPU-minutes."]}}